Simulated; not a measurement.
{"material": "MoTeS on ZrSe₂", "family": "stacked monolayers of transition-metal dichalcogenides", "design": {"first": "ZrSe2", "second": "MoTeS"}, "what": "The band offsets of one monolayer on another. The barrier for an electron is the second sheet's conduction edge less the first's, and for a hole the first's valence edge less the second's. Where a sheet's two faces are of different elements, the one named last faces the other sheet. A polar sheet's free structure may be given either way up. No sheet's stability was tested. Structures are Cartesian, in Å.", "method": "Each free sheet is relaxed in r²SCAN+rVV10 within its structure type, after a rough relaxation in PBEsol. Its band edges against the vacuum are HSE06's, with r²SCAN's shift by spin–orbit coupling. A slightly strained common cell, relaxed in r²SCAN+rVV10, adds the dipole that joining makes. It stands for a twisted or incommensurate stack, on which the spacing and binding depend. The sheets' mixing of states and screening of each other are left out, as are excitons, and an alloy is one ordered cell. All is in VASP, without spin polarisation.", "check_against_measurements": {"summary": "Five measured barriers for electrons, all between dichalcogenides of Mo, W or Pt, were missed by 0.07 eV on average, and the difference between two that share a sheet by 0.13 eV, against 0.29 for predicting no change. Three are differences of excitons' energies that neglect their binding, so are probably too small (Baranowski 2017, Catanzaro 2023, Zhao 2024), one is converted from a valence offset (Li 2021, with Goryca 2019's gaps), and the only one from tunnelling spectra was missed by 0.26 eV (Zhang 2025). No polar sheet, no sheet of Zr, Hf or Pd, and no gap or binding energy was checked.", "properties": {"barrier for electrons": {"bar": "missed, with only five measured junctions and four independent changes, where it asks for six of each (their error in a change was 0.13 eV, against 0.29 for predicting none)", "least_change_taken_as_resolved": "0.3 eV"}}, "failed": {"barrier for holes": "an error in a change of 1.12 eV, against a bar of 0.35 and 1.07 for predicting no change, mostly through three doubtful measurements among nine"}}, "caution": "Some of these results are doubtful; see the notes after them.", "first": {"name": "ZrSe2", "formula": "ZrSe2", "structure_type": "octahedra, like CdI₂", "edges_against_the_facing_vacuum_eV": {"r2SCAN": {"valence": -5.984, "conduction": -5.126}, "HSE06": {"valence": -6.212, "conduction": -4.981}, "HSE06_with_spin_orbit_shift": {"valence": -6.053, "conduction": -4.978}}, "edges_in_this_cell's_zone": ["Γ", "M"], "gap_eV": 1.075, "least_direct_gap_eV": 1.757, "vacuum_rise_from_far_to_facing_side_eV": -0.0, "before_relaxing": {"symbols": ["Se", "Zr", "Se"], "cell": [[3.8896, 0.0, 0.0], [-1.9448, 3.368492, 0.0], [0.0, 0.0, 17.069465]], "positions": [[0.0, 2.245662, 7.0], [0.0, 0.0, 8.534733], [1.9448, 1.122831, 10.069465]]}, "relaxed": {"symbols": ["Se", "Zr", "Se"], "cell": [[3.796468, 0.0, 0.0], [-1.898234, 3.287837, 0.0], [0.0, 0.0, 17.132523]], "positions": [[-0.0, 2.191892, 7.0], [-0.0, 0.0, 8.566262], [1.898234, 1.095946, 10.132523]]}}, "second": {"name": "MoTeS", "formula": "MoTeS", "structure_type": "trigonal prisms, like MoS₂", "edges_against_the_facing_vacuum_eV": {"r2SCAN": {"valence": -6.036, "conduction": -4.918}, "HSE06": {"valence": -6.316, "conduction": -4.807}, "HSE06_with_spin_orbit_shift": {"valence": -6.302, "conduction": -4.812}}, "edges_in_this_cell's_zone": ["0.06 Å⁻¹ from Γ", "K"], "gap_eV": 1.49, "least_direct_gap_eV": 1.747, "vacuum_rise_from_far_to_facing_side_eV": 1.564, "before_relaxing": {"symbols": ["S", "Mo", "Te"], "cell": [[3.1571, 0.0, 0.0], [-1.57855, 2.734129, 0.0], [0.0, 0.0, 17.622371]], "positions": [[-0.0, 1.822753, 7.0], [0.0, 0.0, 8.576602], [-0.0, 1.822753, 10.622371]]}, "relaxed": {"symbols": ["S", "Mo", "Te"], "cell": [[3.353592, 0.0, 0.0], [-1.676796, 2.904296, 0.0], [0.0, 0.0, 17.358721]], "positions": [[-0.0, 1.936197, 7.0], [-0.0, 0.0, 8.468787], [-0.0, 1.936197, 10.358721]]}}, "alignment": "type I, with both carriers lowest in ZrSe₂", "barriers_from_first_into_second_eV": {"electron": 0.173, "hole": 0.241}, "stack": {"principal_strains": [[0.01, 0.01], [-0.0098, -0.0098]], "spacing_A": 3.342, "rigid_binding_meV_per_A2": 15.66, "rise_of_second_sheet_by_the_dipole_eV": 0.008, "before_relaxing": {"symbols": ["Se", "Zr", "Se", "Se", "Zr", "Se", "Se", "Zr", "Se", "S", "Mo", "Te", "S", "Mo", "Te", "S", "Mo", "Te", "S", "Mo", "Te"], "cell": [[6.641755, 0.0, 0.0], [-3.320877, 5.751929, 0.0], [0.0, 0.0, 23.830244]], "positions": [[2.213919, 3.834619, 7.0], [-0.0, 3.834619, 8.566262], [1.106959, 1.91731, 10.132523], [2.213919, 0.0, 7.0], [0.0, 0.0, 8.566262], [-2.213918, 3.834619, 10.132523], [-1.106958, 1.91731, 7.0], [3.320877, 1.91731, 8.566262], [4.427837, -0.0, 10.132523], [0.31, 2.08731, 13.471523], [-1.350439, 3.045964, 14.94031], [0.31, 2.08731, 16.830244], [3.630877, 2.08731, 13.471523], [1.970439, 3.045964, 14.94031], [3.630877, 2.08731, 16.830244], [-1.350439, 4.963274, 13.471523], [0.31, 0.17, 14.94031], [-1.350439, 4.963274, 16.830244], [1.970438, 4.963274, 13.471523], [3.630877, 0.17, 14.94031], [1.970438, 4.963274, 16.830244]]}, "relaxed": {"symbols": ["Se", "Zr", "Se", "Se", "Zr", "Se", "Se", "Zr", "Se", "S", "Mo", "Te", "S", "Mo", "Te", "S", "Mo", "Te", "S", "Mo", "Te"], "cell": [[6.641755, 0.0, 0.0], [-3.320877, 5.751929, 0.0], [0.0, 0.0, 23.829318]], "positions": [[2.214019, 3.8357, 7.00065], [-3.2e-05, 3.835281, 8.555264], [1.111746, 1.916111, 10.097962], [2.213853, -0.001297, 7.0], [0.000369, -0.00021, 8.556643], [4.426581, 3.8337, 10.105983], [-1.106714, 1.917579, 7.001072], [3.320965, 1.917093, 8.552941], [4.424277, 0.002308, 10.103159], [0.304269, 2.089055, 13.451674], [-1.352908, 3.047822, 14.924278], [0.309055, 2.087111, 16.829318], [3.630566, 2.086032, 13.438956], [1.970387, 3.044364, 14.924325], [3.630331, 2.086953, 16.828615], [-1.346754, 4.967002, 13.442092], [0.310675, 0.169855, 14.924214], [-1.350708, 4.963423, 16.828698], [1.973952, 4.95933, 13.445784], [3.632865, 0.170102, 14.923683], [1.970224, 4.962738, 16.828872]]}}, "notes_on_the_results": {"warnings": ["One barrier is too near zero for this method to settle the type of alignment."]}, "run_times": ["r²SCAN+rVV10 relaxation of a free sheet in VASP, on 8×8 k-points (3 atoms): 303 s on 16 vCPUs (Intel Xeon).", "r²SCAN and HSE06 bands of a free sheet in VASP, on 12×12 k-points (3 atoms): 206 s on 16 vCPUs (AMD EPYC).", "r²SCAN bands of a free sheet with spin–orbit coupling in VASP, on 24×24 k-points (3 atoms): 168 s on 16 vCPUs (AMD EPYC).", "r²SCAN+rVV10 relaxation of a free sheet in VASP, on 10×10 k-points (3 atoms): 472 s on 16 vCPUs (Intel Xeon).", "r²SCAN and HSE06 bands of a free sheet in VASP, on 18×18 k-points (3 atoms): 262 s on 16 vCPUs (Intel Xeon).", "r²SCAN bands of a free sheet with spin–orbit coupling in VASP, on 36×36 k-points (3 atoms): 470 s on 16 vCPUs (Intel Xeon).", "r²SCAN+rVV10 search for the stack's spacing in VASP, on 4×4 k-points (21 atoms): 268 s on 16 vCPUs (Intel Xeon).", "r²SCAN+rVV10 relaxation of the stack in VASP, on 4×4 k-points (21 atoms): 764 s on 16 vCPUs (AMD EPYC).", "r²SCAN+rVV10 energy and dipole of the stack in VASP, on 4×4 k-points (21 atoms): 270 s on 16 vCPUs (Intel Xeon).", "r²SCAN+rVV10 energy and dipole of the stack's lower sheet in VASP, on 4×4 k-points (9 atoms): 99 s on 16 vCPUs (AMD EPYC).", "r²SCAN+rVV10 energy and dipole of the stack's upper sheet in VASP, on 4×4 k-points (12 atoms): 117 s on 16 vCPUs (AMD EPYC)."]}